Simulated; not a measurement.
{"formula": "Sr4PbO5", "space_group": "I4", "property": "lattice thermal conductivity", "of": {"temperature_K": 300}, "method": {"name": "the phonons' Boltzmann equation with three-phonon, four-phonon and isotope scattering, and wave-like tunnelling between branches, on forces from r²SCAN", "program": "The DFT code, phono3py 4.13 and FourPhonon 1.3, with our own scripts for the force constants", "known_error": "In our tests near 300 K, some in PBEsol, crystals that were too anharmonic for this method or had imaginary modes came out at 0.3 to 4 times the measured value."}, "notes": ["The crystal is taken as perfectly ordered, and any mixing of its elements on one kind of site, as in a solid solution, would usually lower the conductivity, and greatly if their masses differ widely.", "An element's sites are numbered in the order in which the structure lists them.", "Wavevectors q are in the reciprocal axes of the conventional cell.", "The vibrations are calculated without spin–orbit coupling, which can shift them with such heavy atoms.", "The remaining notes are on the crystal's structure and ground state.", "The gap in r²SCAN is typically 20 to 30% too narrow, by our tests.", "With spin–orbit coupling a gap in r²SCAN is usually too narrow, so it needn't be nearer the real one than the gap without."], "caution": "Some of these results are doubtful; see the notes after them.", "structure": {"cell": {"a": 8.149, "c": 5.219}, "sites": [["Sr", "8c", 0.1027, 0.3001, 0], ["Pb", "2a", 0, 0, 0.4961], ["O", "2a", 0, 0, 0.0732], ["O", "8c", 0.1037, 0.3085, 0.495]], "relaxed_in": "r²SCAN", "starting_structure": "a calculated one from the Alexandria database"}, "values": {"conductivity_W_per_m_K": null}, "ground_state": {"method": "r²SCAN", "program": "dft", "energy_above_hull_meV_per_atom": 13, "magnetic_order": "none"}, "notes_on_the_results": {"notes": ["The conductivity isn't settled, since at 300 K the calculated widths of its phonons are on average 8.5% of their frequencies, and we trust this perturbation theory only up to 8%. Without four-phonon scattering, whose calculated rates are unsure once they are so high, the mean width would be 4.1%. The fitted force constants give no imaginary phonon.", "The solution itself came to 1.67 W/(m K), as a mean over directions. That and the figures below may be far off, and count as no values. In our tests, crystals that were too anharmonic mostly came out at 0.4 to 0.9 times their measured conductivities, but CuI at 4 times. The force constants were fitted to the forces in 142 randomly displaced supercells, with Born charges found by perturbation theory with r²SCAN.", "By direction, the solution came to 1.65 W/(m K) in the plane of a and b, and 1.71 along c.", "The heat capacity is 2.16 MJ/(m³ K). In displacements as large as classical thermal motion's, the cubic forces are 19% of the harmonic ones. The strongest bonds set that figure, which says little of a loosely held atom. Over all the modes, most of which carry little heat, the phonons' widths are on average 8.5% of their frequencies, and would be 4.1% without four-phonon scattering. Four-phonon collisions make 27% of the scattering of those that carry the heat.", "Half of the heat is carried by phonons below 64 cm⁻¹, and nine tenths below 279, in a spectrum that reaches 486. Half is carried by free paths of over 4.4 nm, in modes that hold 1.2% of the heat capacity. Half is carried by phonons that are faster than 2.4 km/s, and half by those that live longer than 3.1 ps. These medians follow whichever modes still carry the heat, so more scattering can raise them.", "By frequency, in steps of 50 cm⁻¹ from zero, the shares of the heat are 46, 16, 16, 8, 2, 3, 3 and 3%, with 3% above 400. By branch, counted from the lowest at each wavevector, the first 6 carry 22, 16, 18, 4, 3 and 3%, and the other 24 together 35%.", "These are the 8 modes with the largest shares of the heat on this mesh of 882 wavevectors, each with its number of equivalent wavevectors, its frequency, speed and lifetime, and their joint share: branch 1 at q = (1/7, 0, 0), ×4, 16 cm⁻¹, 2.7 km/s, 90 ps, 9.8%; branch 3 at q = (1/7, 0, 1/9), ×8, 44 cm⁻¹, 4.3 km/s, 9.5 ps, 5.0%; branch 1 at q = (0, 0, 1/9), ×2, 17 cm⁻¹, 2.7 km/s, 70 ps, 4.7%; branch 2 at q = (1/7, 0, 0), ×4, 17 cm⁻¹, 2.7 km/s, 32 ps, 3.5%; branch 2 at q = (0, 0, 1/9), ×2, 20 cm⁻¹, 2.4 km/s, 58 ps, 3.1%; branch 1 at q = (1/7, 0, 1/9), ×8, 24 cm⁻¹, 2.5 km/s, 16 ps, 3.1%; branch 3 at q = (0, 0, 1/9), ×2, 35 cm⁻¹, 4.7 km/s, 11 ps, 2.4%; branch 3 at q = (1/7, 0, 0), ×4, 30 cm⁻¹, 4.8 km/s, 7.0 ps, 2.4%. The modes nearest Γ also stand for the longer waves that the mesh misses, so their shares, and those of the lowest frequencies, depend on the mesh. The four-phonon rates are sampled at random, so the lifetime and share of a mode that is scattered mostly that way can be far off.", "It would be 46% higher without four-phonon scattering, the same with one isotope of each element, and the same by relaxation times. Tunnelling between modes gives 26% of it, or 0.44 W/(m K), which is left out of the shares of the heat above. Our own correction for the longest sound waves, which phono3py's mesh samples poorly, gives 11% of the conductivity. In grains of 100 nm, whose walls scatter every phonon, it is 1.37 W/(m K), or 82% as much. That includes 0.44 W/(m K) of tunnelling, which was calculated again with the walls' scattering added to the modes' widths. Of the heat in those grains, tunnelling aside, half is carried below 97 cm⁻¹ and nine tenths below 326, and the lowest three branches carry 41%. Tunnelling isn't calculated again for the mean values without four-phonon scattering and with one isotope of each element, but is held at 0.44 W/(m K).", "By the fitted force constants, the lowest optical mode at Γ is 64 cm⁻¹, moving the atoms mostly perpendicular to c, with 59% of its kinetic energy on Pb, 27% on Sr and 14% on O (13% on O2); and the lowest mode of the waves that double the cell, at q = (1/2, 0, 1/2), is 37 cm⁻¹, moving the atoms mostly perpendicular to c, with 81% of its kinetic energy on Pb and 15% on Sr. Under 40 cm⁻¹ the fit can be off by tens of cm⁻¹, and can hide a weak instability. A mode can be low because its atoms are heavy, so these shares needn't show which atom is held most loosely.", "At 300 K its phonons are strongly damped. Heat then also shifts their frequencies, which is left out, and can change the value by a third or more.", "A separate calculation of its harmonic spectrum, by frozen waves, found no imaginary mode at its own wavevectors."]}, "run_times": {"this_property": ["Drawing of randomly displaced supercells: 1 s on 4 vCPUs (AMD EPYC).", "r²SCAN single point, 132 runs: from 10 s (30 atoms, 4 k-points) to 66 s (50 atoms, 6 k-points) on 4 vCPUs (Intel Xeon), summing to 58 min.", "r²SCAN single point, 14 runs (50 atoms): from 9 s (2×2×2 k-mesh) to 26 s (12 k-points) on 16 vCPUs (Intel Xeon), summing to 3.2 min.", "r²SCAN DFPT permittivity and Born charges with their ground state (10 atoms, 48 k-points, 324-point k-mesh for the density and further k-points of its own for the field's response): 2.1 min on 4 vCPUs (Intel Xeon).", "phono3py and FourPhonon, phonon Boltzmann transport with three-phonon scattering and randomly sampled four-phonon processes, after a fit of force constants to given forces (10 atoms, 882 three-phonon q-points): 4.0 min on 16 vCPUs (AMD EPYC).", "Together these used 6.0 vCPU-hours."]}}